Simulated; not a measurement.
{"formula": "TaFeP2", "space_group": "Pnma", "property": "electric field gradients and quadrupole couplings", "method": {"name": "r²SCAN", "program": "dft", "known_error": "In our tests on 74 crystals, none a known magnet or with a U, 83 quadrupole couplings lay typically 10% from the measured ones, but small ones can be far off, and in four salts with nearly degenerate d orbitals Fe's Mössbauer splittings were mostly 1.6 to 3 times too large."}, "notes": ["The gradients are for atoms at rest. Vzz is the tensor's principal value of largest size. A coupling is the size of eQVzz/h, for the isotope's tabulated quadrupole moment Q (Stone, IAEA, INDC(NDS)-0833, 2021). A site's number counts its element's sites in the structure's order.", "Spin–orbit coupling is left out, which can move the gradients at and beside Ta. In our tests it moved some heavy elements' by next to nothing, and Bi's in Bi₂Se₃ by over half.", "The gradients are those of the magnetic state, whose order, uneven filling of the orbitals or slight distortion can give a site a gradient or an asymmetry that the structure's symmetry forbids. Where it makes a site's atoms differ, the largest is given. An NQR line leaves out the hyperfine field of that order, which would split it.", "The remaining notes are on the crystal's structure and ground state.", "r²SCAN puts the magnetic metals Cr, Fe and Co too low in energy beside many of their compounds, so one that has been made can seem unstable, most of all where that element is among its competing phases.", "r²SCAN can give a metal moments that are too large, or that the real one lacks, and can choose the wrong order."], "caution": "Some of these results are doubtful; see the notes after them.", "structure": {"cell": {"a": 5.493, "b": 3.29, "c": 12.27}, "sites": [["Ta", "4c", 0.0093, 0.25, 0.1701], ["Fe", "4c", 0.0134, 0.25, 0.4174], ["P", "4c", 0.1471, 0.25, 0.692], ["P", "4c", 0.1954, 0.25, 0.963]], "relaxed_in": "r²SCAN", "starting_structure": "a guess, made by putting other elements into another crystal's structure, and relaxing or resizing it with learned potentials"}, "values": {"sites": {"Ta": {"Vzz_1e21_V_per_m2": 6.04, "asymmetry": 0.28, "Vzz_axis": "at 42° to its shortest bond (to P)", "isotope": "181Ta", "quadrupole_coupling_size_MHz": 463, "highest_NQR_line_MHz": 98.4}, "Fe": {"Vzz_1e21_V_per_m2": -5.34, "asymmetry": 0.1}, "P1": {"Vzz_1e21_V_per_m2": 2.1, "asymmetry": 0.18}, "P2": {"Vzz_1e21_V_per_m2": 4.52, "asymmetry": 0.87}}}, "ground_state": {"method": "r²SCAN", "program": "dft", "energy_above_hull_meV_per_atom": 93, "magnetic_order": "ferromagnetic"}, "notes_on_the_results": {"notes": ["By Löwdin's projections, Ta's d orbitals hold 4.24 electrons, and dxy + dx²−y² − (dxz + dyz)/2 − dz² is +0.03, with z along the axis of Vzz. These counts move charge from anions to cations, so they compare only between sites with like neighbours, and to about 0.03 electron. A positive imbalance makes Vzz more positive, but uneven p orbitals, which aren't counted, often outweigh it.", "At Fe, P1 and P2, a coarser mesh of k-points may change the gradient by up to a quarter, or by 0.04 × 10²¹ V/m² where it is small.", "Where the asymmetry is near 1, Vzz's sign and axis say little."]}, "run_times": {"this_property": ["r²SCAN single point with electric field gradients, 2 runs (16 atoms, spin-polarised): 68 s (396 k-points) and 2.0 min (840 k-points) on 16 vCPUs (Intel Xeon).", "r²SCAN single point (16 atoms, 384 k-points, spin-polarised): 62 s on 16 vCPUs (Intel Xeon).", "Together these used 67 vCPU-minutes."]}}